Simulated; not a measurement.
{"material": "amorphous Sb₃₄Te₆₆", "family": "selector and phase-change alloys", "design": {"base": "Te", "second": "Sb", "second_percent": 34, "third": null, "third_percent": 0, "fourth": null, "fourth_percent": 0}, "nominal_atomic_percent": {"Sb": 34.0, "Te": 66.0}, "method": "One cell of this glass, which learned potentials quenched from the melt and DFT then relaxed. One cell's values scatter about the glass's. The melts were cooled under a load, which was chosen to bring six trial glasses near their measured densities. So fast a quench leaves more disorder than a real glass has, and the composition may really crystallise or unmix. VASP then calculated the cells in r²SCAN+rVV10 at one k-point, without spin. A cell counts as relaxed if no force is over 0.15 eV/Å. A learned potential proposes how the ions follow a strain or a field, and directions in which it slides are pinned. That can leave one cell's modulus a fifth too high. The moduli are Voigt's averages, an upper bound. Neighbours are counted within 0.4 Å of the sum of their covalent radii but not across four-membered rings, and their means are over the atoms. The mean bond length averages each kind of bond's median. The formation energy is from the elements' crystals and molecules, whose runs had their own cutoff and k-meshes, with no correction. The electrons' responses are plain r²SCAN's. The spectrum is of independent electrons on a finer mesh, with the empty bands raised by HSE06's shift. Tauc's line is fitted where α is 100,000 to 400,000 per cm. The index is at 1550 nm, from that spectrum alone. The index leaves out the defects' absorption, below the Tauc gap or under 0.25 eV in r²SCAN. A nearly gapless cell's index can be a fifth from the others'.", "check_against_measurements": {"summary": "Against measurements on chalcogenide films and glasses, this method's mean error, and its root-mean-square error in a change, were: density 3% low and 4% (32 cases, and 1 with no value); Young's modulus 14% low and 20% (32 cases); index 7% high and 11% (18 cases); dielectric constant κ 4% high and 24% (8 cases, and 2 with no value); Tauc gap 22% low and 29% (27 cases). Over amorphous materials of all sorts, they were 1% high and 2% for 50 bond lengths, and 1% high and 13% for 53 coordination numbers. Between like materials the Tauc gap did no better than predicting no change. There were too few cases to judge dielectric constant κ. No formation energy or thermal conductivity was compared.", "properties": {"density": {"bar": "met", "least_change_taken_as_resolved": "10%"}, "Young's modulus": {"bar": "missed, with an error in a change of 20%, against a bar of 13% and 44% for predicting no change", "least_change_taken_as_resolved": "22%"}, "refractive index": {"bar": "missed, with an error in a change of 11%, against a bar of 3.5% and 22% for predicting no change", "least_change_taken_as_resolved": "13%"}, "mean bond length": {"bar": "missed, with an error in a change of 2.7% among films, against a bar of 2% and 22% for predicting no change", "least_change_taken_as_resolved": "4%"}, "mean coordination number": {"bar": "missed, with an error in a change of 13% (15% among films), against a bar of 10% and 69% for predicting no change", "least_change_taken_as_resolved": "17%"}}, "failed": {"Tauc gap, between like materials": "an error in a change of 29%, against a bar of 9% and 24% for predicting no change"}}, "atoms_in_the_cell": {"Sb": 34, "Te": 66}, "density_g_per_cm3": 5.993, "youngs_modulus_gpa": 23.972, "mean_coordination": 2.62, "mean_bond_length_angstrom": 2.908, "formation_energy_ev_per_atom": 0.012, "bulk_modulus_gpa": 20.922, "shear_modulus_gpa": 9.157, "failures": [], "structure_from_the_learned_potential": {"cubic_cell_side_angstrom": 15.016, "positions_angstrom": {"Sb": [[14.24, 1.445, 7.568], [8.859, 6.247, 11.811], [0.501, 11.821, 12.119], [3.324, 9.432, 9.599], [0.252, 4.65, 13.828], [8.002, 6.224, 1.19], [5.318, 7.741, 13.592], [4.475, 8.742, 2.485], [2.296, 4.464, 9.654], [7.602, 1.52, 11.797], [12.087, 4.959, 1.457], [2.054, 11.962, 5.065], [5.618, 7.532, 9.581], [9.569, 7.204, 7.929], [5.959, 12.606, 11.596], [0.599, 7.841, 11.119], [3.897, 0.464, 1.464], [9.928, 4.633, 4.441], [10.349, 14.546, 3.485], [2.018, 8.001, 6.996], [4.698, 4.703, 1.761], [0.782, 3.271, 2.573], [5.279, 1.685, 8.577], [12.096, 12.455, 0.495], [3.495, 1.486, 12.549], [13.376, 12.626, 7.658], [3.978, 2.069, 5.059], [11.643, 10.29, 12.171], [0.456, 10.414, 2.999], [9.738, 10.599, 5.373], [4.891, 11.331, 8.117], [10.327, 3.094, 8.333], [10.47, 9.38, 1.537], [8.007, 14.057, 0.022]], "Te": [[5.683, 6.642, 4.177], [12.213, 2.897, 3.616], [2.177, 2.294, 7.587], [9.18, 3.623, 1.714], [13.408, 8.842, 5.519], [4.984, 3.55, 10.765], [11.617, 7.428, 3.783], [7.491, 8.756, 11.808], [2.805, 4.659, 4.005], [8.858, 14.036, 12.284], [8.552, 2.432, 5.88], [14.423, 14.396, 9.619], [11.546, 5.296, 6.937], [11.812, 1.252, 11.234], [0.039, 6.396, 8.585], [6.944, 9.107, 7.668], [7.832, 5.211, 9.331], [1.462, 7.938, 3.988], [7.932, 0.749, 8.978], [13.163, 9.654, 0.546], [2.824, 3.072, 0.247], [11.449, 0.947, 6.831], [7.568, 11.106, 3.55], [10.658, 0.197, 0.746], [1.888, 0.621, 3.541], [14.32, 14.299, 5.539], [9.779, 10.903, 10.069], [0.83, 9.624, 13.806], [11.078, 7.299, 10.342], [5.982, 2.035, 2.952], [8.417, 7.412, 4.216], [0.575, 10.744, 7.238], [12.954, 3.346, 9.842], [11.667, 9.571, 7.6], [2.574, 11.122, 1.203], [14.333, 13.974, 1.824], [8.743, 12.828, 6.808], [13.866, 10.375, 10.215], [13.552, 6.443, 12.473], [6.66, 9.164, 0.668], [5.352, 12.653, 14.311], [4.061, 14.474, 10.477], [14.811, 6.032, 1.419], [14.953, 0.393, 14.553], [11.62, 11.974, 3.699], [6.484, 5.103, 13.938], [12.867, 3.174, 14.435], [2.392, 14.07, 14.113], [5.202, 14.471, 6.087], [4.157, 10.072, 5.72], [4.243, 12.74, 2.904], [10.55, 13.363, 8.855], [10.302, 7.12, 14.79], [7.56, 13.885, 3.297], [2.899, 13.632, 7.34], [3.159, 7.032, 0.686], [9.547, 11.181, 14.396], [6.172, 3.823, 6.554], [3.982, 5.918, 7.649], [3.832, 10.596, 12.102], [6.559, 1.495, 14.649], [0.928, 2.236, 11.595], [2.77, 6.183, 12.067], [14.331, 3.724, 5.189], [12.817, 12.874, 12.767], [9.969, 2.908, 12.584]]}}, "structure_relaxed_by_dft": {"cubic_cell_side_angstrom": 15.154, "positions_angstrom": {"Sb": [[14.36, 1.423, 7.698], [9.048, 6.328, 11.933], [0.407, 12.109, 12.267], [3.43, 9.601, 9.401], [0.138, 4.893, 13.968], [8.099, 6.204, 1.245], [5.486, 7.849, 13.682], [4.537, 8.832, 2.388], [2.416, 4.534, 9.68], [7.616, 1.365, 12.032], [12.105, 4.924, 1.507], [2.462, 12.301, 4.709], [5.518, 7.551, 9.629], [9.762, 7.116, 8.048], [5.819, 12.768, 11.453], [0.789, 8.014, 11.003], [3.83, 0.376, 1.511], [10.004, 4.387, 4.476], [10.391, 14.82, 3.654], [1.977, 8.356, 6.881], [4.602, 4.764, 1.544], [0.745, 3.309, 2.575], [5.158, 1.648, 8.665], [12.138, 12.612, 0.705], [3.476, 1.464, 12.59], [13.638, 12.717, 8.056], [4.019, 2.095, 5.06], [11.752, 10.401, 12.332], [0.186, 10.533, 2.999], [9.873, 10.797, 5.501], [5.233, 11.335, 7.928], [10.416, 3.004, 8.558], [10.77, 9.222, 2.033], [7.995, 13.867, 0.161]], "Te": [[5.678, 6.77, 4.099], [12.338, 2.728, 3.641], [2.265, 2.459, 7.301], [9.329, 3.566, 1.599], [13.429, 9.078, 5.489], [4.935, 3.568, 10.84], [11.8, 7.275, 3.978], [7.674, 8.823, 11.928], [2.847, 4.691, 3.92], [8.879, 14.057, 12.583], [8.545, 2.36, 5.94], [14.688, 14.648, 9.898], [11.649, 5.094, 7.037], [11.861, 1.227, 11.563], [0.049, 6.757, 8.57], [7.071, 9.005, 7.758], [8.019, 5.234, 9.491], [1.336, 8.02, 3.959], [7.802, 0.715, 9.298], [13.391, 9.706, 0.92], [2.72, 3.108, 0.139], [11.601, 0.841, 7.049], [7.694, 11.253, 3.712], [10.633, 0.048, 0.837], [1.848, 0.566, 3.619], [14.542, 14.393, 5.815], [9.943, 11.017, 10.2], [0.816, 9.807, 13.93], [11.296, 7.401, 10.417], [6.134, 2.054, 2.714], [8.438, 7.314, 4.194], [0.555, 10.915, 6.89], [12.862, 3.367, 10.09], [11.854, 9.65, 7.743], [2.15, 11.061, 0.927], [14.418, 14.365, 1.892], [8.844, 12.922, 7.075], [14.038, 10.581, 10.361], [13.848, 7.033, 12.729], [6.808, 9.193, 0.667], [5.329, 12.706, 14.206], [3.829, 14.631, 10.432], [14.905, 6.021, 1.478], [15.082, 0.445, 14.686], [11.798, 12.33, 3.979], [6.613, 5.218, 13.954], [12.902, 3.364, 14.433], [2.379, 14.252, 14.239], [5.369, 14.761, 6.263], [4.271, 10.201, 5.522], [4.522, 12.91, 2.69], [10.754, 13.541, 9.01], [10.48, 7.229, 15.125], [7.609, 14.048, 3.509], [3.011, 13.66, 7.209], [3.178, 7.139, 0.585], [9.833, 11.163, 14.727], [6.187, 3.88, 6.592], [4.045, 5.968, 7.647], [3.825, 10.744, 11.965], [6.556, 1.31, 15.144], [0.951, 2.306, 11.685], [2.865, 6.287, 11.953], [14.47, 3.652, 5.185], [12.858, 12.972, 13.031], [9.915, 2.854, 12.784]]}}, "run_times": ["melt and quench on a learned NEP in LAMMPS, and an anneal on PET-MAD-S 1.6, 6 runs (100 atoms): 975 to 1,348 s each on 4 vCPUs (AMD EPYC).", "r²SCAN+rVV10 relaxation in VASP, 6 runs (100 atoms): 691 to 2,427 s each on 16 vCPUs (AMD EPYC, Intel Xeon).", "r²SCAN response to a field in VASP, with no result, 3 runs: 6,711 to 9,526 s each on 16 vCPUs (AMD EPYC, Intel Xeon).", "r²SCAN+rVV10 elastic constants in VASP, 6 runs (100 atoms): 945 to 2,268 s each on 16 vCPUs (AMD EPYC, Intel Xeon).", "HSE06 levels in VASP, 4 runs (100 atoms): 218 to 296 s each on 16 vCPUs (AMD EPYC).", "r²SCAN optical spectrum in VASP, 4 runs (100 atoms): 473 to 1,050 s each on 16 vCPUs (AMD EPYC, Intel Xeon).", "r²SCAN response to a field in VASP (100 atoms): 4,289 s on 16 vCPUs (Intel Xeon)."]}